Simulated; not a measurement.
{"formula": "ZnO", "space_group": "R3m", "property": "quasiparticle band gap", "method": {"name": "G₀W₀ from r²SCAN with the DFT code's correction for the incomplete basis and the self-energy's off-diagonal terms, without phonons or spin–orbit coupling, but for the values that name the coupling", "program": "The DFT code, with the basis correction and the off-diagonal terms from", "known_error": "In our tests on 8 compounds of Zn, G₀W₀ from r²SCAN with the basis correction and the self-energy's diagonal alone missed 4 measured band gaps by 0.3 eV on average (by 11% in the median) and by 0.6 at worst, and was too wide in 3 and too narrow in 1. It lay from 0.13 eV below to 1.20 eV above the 4 measured optical gaps, which excitons can lower, and differed from them by 18% in the median. Spin–orbit coupling was included in those tests. This record also has the off-diagonal terms, which usually narrow the gaps of Zn's oxides. With them and with spin–orbit coupling, in 3 compounds of Zn, G₀W₀ from r²SCAN missed 3 measured band gaps by 0.2 eV on average (by 9% in the median) and by 0.3 at worst, and was too wide in 2 and too narrow in 1."}, "notes": ["For the gap with spin–orbit coupling, each band edge is moved as the coupling moves it in r²SCAN.", "Excitons absorb light below this gap: by some tens of meV in a covalent semiconductor, by up to several tenths of an eV in an oxide, and by 1 to 4 eV where molecular ions or separate groups, such as NO₂⁻ or VO₄³⁻, hold them."], "values": {"band_gap_eV": 3.07, "gap_type": "direct", "valence_top_at": "Γ", "conduction_bottom_at": "Γ", "least_direct_gap_eV": 3.07, "numerical_error_eV": 0.27, "quasiparticle_weight_at_valence_top": 0.75, "quasiparticle_weight_at_conduction_bottom": 0.82, "gap_between_the_same_states_in_r²SCAN_eV": 1.2, "gap_between_the_same_states_with_bare_exchange_eV": 11.0, "band_gap_with_spin_orbit_eV": 3.05, "least_direct_gap_with_spin_orbit_eV": 3.05}, "measured": ["Measured on ZnO (wurtzite, P63mc): band gap 3.2 eV.", "Measured on ZnO (adamantine, P63mc): band gap 3.3 eV (300 K).", "Measured on ZnO (phase not stated): band gap 3.35 eV (bulk, listed as optical band gap).", "Measured on ZnO (phase not stated): band gap 3.37 eV (intrinsic ZnO).", "Measured on ZnO (wurtzite, P63mc): band gap 3.37 eV (bulk)."], "structure": {"cell": {"a": 3.229, "c": 23.531}, "sites": [["Zn", "3a", 0, 0, 0], ["Zn", "3a", 0, 0, 0.2221], ["Zn", "3a", 0, 0, 0.4444], ["O", "3a", 0, 0, 0.0839], ["O", "3a", 0, 0, 0.3062], ["O", "3a", 0, 0, 0.5283]], "relaxed_in": "r²SCAN", "starting_structure": "a calculated one from the Open Quantum Materials Database"}, "ground_state": {"method": "r²SCAN", "program": "dft", "energy_above_hull_meV_per_atom": 0, "band_gap_eV": 1.2, "magnetic_order": "none"}, "notes_on_the_results": {"notes": ["On 256 k-points, with the screening and the empty bands cut off at 100 eV, G₀W₀'s gap is an unconverged 2.48 eV between the two states that form the edges with the basis correction, but before the bands mix. Extrapolating the mesh, from 128 and 256 points, changes that by +0.04 eV. The DFT code's own correction for the incomplete basis, taken from two further runs on that finer mesh, one without it and one with it and with the program's own choice of bands and screening cutoff, changes it by +0.67 eV. The self-energy's off-diagonal terms, which let the bands mix, are from one more run on that mesh, and change the gap by −0.12 eV. The numerical error is about ±0.27 eV, mostly from the basis. The basis's share of that error isn't measured for this crystal, but is taken as 40% of the correction, and at least 0.25 eV. That of the mixing isn't estimated, and is left out.", "G₀W₀ more than doubles r²SCAN's gap, so it depends more than usual on that start. In our tests on 14 such crystals (with an extrapolated basis), a start from HSE06 gave 0.1 to 1.3 eV more, with a median of 0.45.", "Where r²SCAN mixes Zn's filled 3d levels into the valence top, the off-diagonal terms can undo part of that and raise the top, though no second code has checked by how much.", "The weights Z, the gaps between the same states and any remark on the bands' order are for the states before they mix.", "The compact d levels of Zn converge very slowly with the basis in GW, so where they form a band edge, the gap rests on the DFT code's correction for that basis, and may be off by a few tenths of an eV. Its accuracy isn't established for Zn, where the error may be larger.", "The quasiparticle equation is linearised, but for the off-diagonal terms' effect, which is the difference between its roots with and without them. The weights Z are from the runs without the basis correction.", "The DFT code gives the quasiparticle levels and their correction for the basis, and our own scripts extrapolate them in k-points and interpolate them onto a denser mesh of k-points."]}, "run_times": {"this_property": ["G₀W₀@r²SCAN quasiparticle energies with their ground state (6 atoms, 128 k-points, 188 bands, 100 eV screening cutoff): 34 s on 4 vCPUs (Intel Xeon).", "G₀W₀@r²SCAN quasiparticle energies with their ground state (6 atoms, 256 k-points, 188 bands, 100 eV screening cutoff): 12 s on 16 vCPUs (AMD EPYC).", "r²SCAN single point with band energies (6 atoms, 144 k-points, bands at 29 k-points): 5 s on 4 vCPUs (Intel Xeon).", "G₀W₀@r²SCAN quasiparticle energies without the basis correction, with their ground state (6 atoms, 256 k-points, 188 bands, 100 eV screening cutoff): 3.7 min on 4 vCPUs (Intel Xeon).", "G₀W₀@r²SCAN quasiparticle energies with the basis correction, with their ground state (6 atoms, 256 k-points, 134 bands, 100 eV screening cutoff): 4.4 min on 4 vCPUs (Intel Xeon).", "G₀W₀@r²SCAN quasiparticle energies with the basis correction and off-diagonal terms, with their ground state (6 atoms, 256 k-points, 134 bands, 100 eV screening cutoff): 4.3 min on 4 vCPUs (Intel Xeon).", "r²SCAN+SOC single point with band energies (6 atoms, 144 k-points, with a search for the band edges over many further k-points): 3 s on 16 vCPUs (AMD EPYC).", "Together these used 56 vCPU-minutes."]}}